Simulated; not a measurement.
{"formula": "C30H15IN9", "space_group": "P1", "property": "orbital make-up of the electronic states", "method": {"name": "r²SCAN+rVV10, with Löwdin's projections of the states", "program": "our DFT code", "known_error": "In our tests on 61 crystals, our DFT code and VASP agreed within 0.05 eV on a centre and 1 point on a share nine times in ten, but another choice of orbitals often changes a share by 10 to 60% of itself, and typically moves a centre by 0.1 eV, or by 0.3 for an early metal's d and 0.7 for a metal's p."}, "notes": ["Our DFT code projects the states on free atoms' orbitals, made orthogonal by Löwdin's method, and our own script averages over energy, so counts and shares are approximate.", "A shell's centre is the mean energy of the middle 80% of its filled states, over all its element's atoms, and its marks are the means around their 10% and 90% points. Its count includes its share of the bonds, so a formally empty shell has one too.", "Energies are from the valence-band top, and states are counted down to −12 eV. A shell may have gaps between its marks, so its centre is a mean and needn't be a level. Weight in a distant band can pull a mark far out, and the centre too.", "The shares of the highest filled and the lowest empty state are means over any states that are degenerate with them. Those within 0.3 eV can differ, since a flatter band nearby can outweigh that state.", "The rest of the states lies in shells that aren't named, such as most elements' outer s, or in no orbital, as between the atoms.", "These states are calculated without spin–orbit coupling, which would split I 5p.", "The remaining notes are on the crystal's structure and ground state.", "r²SCAN+rVV10 can choose the wrong magnetic order, or give one to a crystal that really has none."], "caution": "Some of these results are doubtful; see the notes after them.", "structure": {"cell": {"a": 6.92, "b": 7.53, "c": 13.548, "alpha": 77.39, "beta": 82.79, "gamma": 70.24}, "sites": [["C", "1a", 0, 0, 0], ["C", "1a", 0.003, 0.8098, 0.0062], ["C", "1a", 0.0369, 0.0492, 0.089], ["C", "1a", 0.0629, 0.9535, 0.4282], ["C", "1a", 0.1198, 0.633, 0.3482], ["C", "1a", 0.2432, 0.8019, 0.4429], ["C", "1a", 0.2741, 0.639, 0.4027], ["C", "1a", 0.3314, 0.1868, 0.6143], ["C", "1a", 0.3582, 0.4221, 0.6999], ["C", "1a", 0.3673, 0.2306, 0.705], ["C", "1a", 0.4072, 0.0916, 0.7944], ["C", "1a", 0.4102, 0.9009, 0.7954], ["C", "1a", 0.4429, 0.1361, 0.8861], ["C", "1a", 0.448, 0.7644, 0.8813], ["C", "1a", 0.4789, -0.0001, 0.9723], ["C", "1a", 0.4834, 0.8091, 0.9729], ["C", "1a", 0.5249, 0.6684, 0.062], ["C", "1a", 0.5446, 0.4753, 0.0646], ["C", "1a", 0.5524, 0.7148, 0.1533], ["C", "1a", 0.724, 0.1052, 0.3604], ["C", "1a", 0.7818, 0.4923, 0.551], ["C", "1a", 0.8149, 0.7365, 0.6291], ["C", "1a", 0.8293, 0.5431, 0.6369], ["C", "1a", 0.8786, 0.4067, 0.7272], ["C", "1a", 0.8841, 0.2143, 0.7318], ["C", "1a", 0.9184, 0.4577, 0.8161], ["C", "1a", 0.9236, 0.0829, 0.8196], ["C", "1a", 0.94, 0.7867, 0.3365], ["C", "1a", 0.9583, 0.3264, 0.9038], ["C", "1a", 0.9606, 0.1344, 0.909], ["H", "1a", 0.0317, 0.0843, 0.4567], ["H", "1a", 0.3591, 0.8133, 0.4855], ["H", "1a", 0.381, 0.8638, 0.7271], ["H", "1a", 0.4175, 0.5218, 0.413], ["H", "1a", 0.4413, 0.28, 0.8876], ["H", "1a", 0.4479, 0.6208, 0.8803], ["H", "1a", 0.5048, 0.0381, 0.0409], ["H", "1a", 0.633, 0.112, 0.432], ["H", "1a", 0.6397, 0.0836, 0.304], ["H", "1a", 0.7631, 0.2368, 0.3343], ["H", "1a", 0.8131, 0.7898, 0.296], ["H", "1a", 0.8563, 0.1712, 0.6651], ["H", "1a", 0.9178, 0.6028, 0.8136], ["H", "1a", 0.9268, 0.9372, 0.8216], ["H", "1a", 0.9879, 0.3688, 0.9704], ["N", "1a", 0.0064, 0.6536, 0.0091], ["N", "1a", 0.0697, 0.0901, 0.1615], ["N", "1a", 0.2993, 0.1515, 0.54], ["N", "1a", 0.348, 0.5811, 0.6939], ["N", "1a", 0.5635, 0.3152, 0.0675], ["N", "1a", 0.5729, 0.7569, 0.2278], ["N", "1a", 0.7412, 0.4471, 0.4816], ["N", "1a", 0.8006, 0.8968, 0.6221], ["N", "1a", 0.9156, 0.9424, 0.3759], ["I", "1a", 0.1516, 0.4065, 0.2758]], "relaxed_in": "r²SCAN+rVV10", "starting_structure": "a measured one from the Crystallography Open Database"}, "values": {"filled_shells": {"C 2p": {"electrons_per_atom": 2.6, "centre_eV": -5.89, "lower_mark_eV": -10.5, "upper_mark_eV": -2.5}, "H 1s": {"electrons_per_atom": 0.7, "centre_eV": -6.64, "lower_mark_eV": -10.1, "upper_mark_eV": -4.1}, "N 2p": {"electrons_per_atom": 3.4, "centre_eV": -4.28, "lower_mark_eV": -6.2, "upper_mark_eV": -2.7}, "I 5p": {"electrons_per_atom": 4.8, "centre_eV": -2.16, "lower_mark_eV": -5.1, "upper_mark_eV": -1.2}}, "shares_within_0.3_eV_of_the_valence_band_top_percent": {"C 2p": 66, "N 2p": 33, "the rest": 1}, "shares_within_0.3_eV_of_the_conduction_band_bottom_percent": {"C 2p": 69, "N 2p": 29, "the rest": 1}, "shares_of_the_highest_filled_state_percent": {"C 2p": 66, "N 2p": 32, "the rest": 1}, "shares_of_the_lowest_empty_state_percent": {"C 2p": 66, "N 2p": 32, "the rest": 1}}, "ground_state": {"method": "r²SCAN+rVV10", "program": "our DFT code", "energy_above_hull_meV_per_atom": 381, "magnetic_order": "antiferromagnetic"}, "notes_on_the_results": {"notes": ["What a shell has below the lowest energy that is counted, as in the 2s bands of N, O and F, is left out, so its count can be short. That limit may run through a band here, so the marks and centres of C 2p and H 1s may depend on it.", "The remaining notes are on the crystal's structure and ground state.", "Its volume ends 6% smaller than in the measured structure from which it began. The calculation leaves out thermal and zero-point expansion.", "Each spin is spread over several atoms or lies between them. The spin density's absolute value adds up to 1.40 μB per formula unit, and the moments within atomic spheres, without their signs, to 0.47. The state that counts as parallel spins has a net moment of 1.00 μB per formula unit, though part of that state's own spin density is opposed, so that its absolute value adds up to 1.52.", "The ground state's band edges weren't searched for again with spin–orbit coupling, so its gap with that may be too wide.", "In r²SCAN+rVV10, a gap as narrow as this crystal's is often half the real one, or less.", "Another opposed order of its spins, which wasn't relaxed, may lie as low, and would have somewhat different moments and bands."]}, "run_times": {"this_property": ["Our DFT code, r²SCAN+rVV10 single point with density of states (110 atoms, 36 k-points, 200-point k-mesh for the density of states, spin-polarised): 34 min on 16 vCPUs (Intel Xeon)."]}}